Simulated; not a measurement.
{"material": "amorphous Si₆₂Ge₂₄B₁₄ oxide", "family": "silicate glasses and oxynitrides", "design": {"base": "Si", "second": "B", "second_percent": 14, "third": "Ge", "third_percent": 24, "fourth": null, "fourth_percent": 0, "nitrogen": 0}, "nominal_atomic_percent": {"B": 4.78, "Ge": 8.19, "O": 65.87, "Si": 21.16}, "method": "One cell of this glass, which learned potentials quenched from the melt and DFT then relaxed. One cell's values scatter about the glass's. Springs kept the hot anions from pairing. So fast a quench leaves more disorder than a real glass has, and the composition may really crystallise or unmix. VASP then calculated the cells in r²SCAN+rVV10 at one k-point, without spin. A cell counts as relaxed if no force is over 0.15 eV/Å. A learned potential proposes how the ions follow a strain or a field, and directions in which it slides are pinned. That can leave one cell's modulus a fifth too high. The moduli are Voigt's averages, an upper bound. Neighbours are counted within 1.32 times the cation's usual distance to its three nearest anions, and their means are over the cations. The mean bond length averages each kind of bond's median. The formation energy is from the elements' crystals and molecules, whose runs had their own cutoff and k-meshes, with no correction. The electrons' responses are plain r²SCAN's. The spectrum is of independent electrons on a finer mesh, with the empty bands raised by HSE06's shift. Tauc's line is fitted where α is 30,000 to 100,000 per cm, and no gap is given where it ends well below the cells' lowest transitions. The index is at 633 nm, from ε∞ in a finite field, with that spectrum's dispersion.", "check_against_measurements": {"summary": "Against measurements on dense films and bulk glasses of oxides and oxynitrides, this method's mean error, and its root-mean-square error in a change, were: density 1% low and 5% (45 cases); Young's modulus 18% low and 21% (29 cases); index 1% high and 3% (34 cases); dielectric constant κ 3% low and 37% (76 cases); Tauc gap 13% low and 23% (31 cases, and 1 with no value). Over amorphous materials of all sorts, they were 1% high and 2% for 50 bond lengths, and 1% high and 13% for 53 coordination numbers. No formation energy or thermal conductivity was compared.", "properties": {"density": {"bar": "met", "least_change_taken_as_resolved": "12%"}, "Young's modulus": {"bar": "missed, with an error in a change of 21% (23% among films), against a bar of 11% and 64% for predicting no change", "least_change_taken_as_resolved": "26%"}, "refractive index": {"bar": "missed, with an error in a change of 4.1% among films, against a bar of 3.5% and 19% for predicting no change", "least_change_taken_as_resolved": "7%"}, "dielectric constant κ": {"bar": "missed, with an error in a change of 37% (45% among films), against a bar of 15% and 90% for predicting no change", "least_change_taken_as_resolved": "45%"}, "Tauc gap": {"bar": "missed, with an error in a change of 23%, against a bar of 9% and 39% for predicting no change", "least_change_taken_as_resolved": "26%"}, "mean bond length": {"bar": "missed, with an error in a change of 2.7% among films, against a bar of 2% and 22% for predicting no change", "least_change_taken_as_resolved": "4%"}, "mean coordination number": {"bar": "missed, with an error in a change of 13% (15% among films), against a bar of 10% and 69% for predicting no change", "least_change_taken_as_resolved": "17%"}}}, "atoms_in_the_cell": {"B": 6, "Ge": 8, "O": 67, "Si": 21}, "density_g_per_cm3": 2.617, "youngs_modulus_gpa": 48.736, "mean_coordination": 3.857, "mean_bond_length_angstrom": 1.617, "formation_energy_ev_per_atom": -2.575, "bulk_modulus_gpa": 33.709, "shear_modulus_gpa": 19.354, "failures": [], "structure_from_the_learned_potential": {"cubic_cell_side_angstrom": 11.463, "positions_angstrom": {"B": [[10.867, 6.751, 5.421], [5.082, 7.143, 5.735], [6.777, 6.732, 1.377], [1.269, 2.656, 8.45], [9.867, 0.819, 5.103], [2.321, 9.313, 6.216]], "Ge": [[5.221, 2.057, 0.307], [7.011, 1.625, 8.1], [8.391, 1.967, 0.292], [11.377, 8.882, 7.272], [3.737, 1.012, 8.446], [9.014, 10.735, 7.402], [1.094, 5.141, 3.866], [3.785, 0.934, 2.493]], "O": [[7.108, 1.92, 6.373], [3.141, 7.768, 9.15], [1.193, 9.94, 6.661], [8.943, 0.234, 4.276], [4.858, 3.659, 11.143], [5.871, 8.081, 6.341], [10.011, 5.769, 1.307], [0.8, 1.205, 11.311], [8.065, 6.875, 5.72], [4.634, 6.413, 10.778], [4.279, 0.451, 0.375], [2.011, 10.613, 0.296], [9.806, 8.3, 2.386], [6.194, 7.57, 2.256], [10.113, 3.541, 2.662], [4.013, 0.821, 4.193], [7.894, 0.152, 8.415], [6.779, 1.522, 11.242], [10.66, 1.832, 4.672], [10.295, 9.862, 8.215], [6.795, 5.136, 10.065], [0.157, 2.594, 9.224], [4.984, 9.6, 3.231], [11.058, 3.606, 0.152], [1.165, 3.344, 7.266], [6.7, 11.433, 3.087], [2.474, 2.12, 8.891], [11.327, 6.355, 4.196], [10.871, 8.081, 5.772], [10.348, 5.803, 6.283], [11.258, 10.506, 1.414], [7.913, 7.147, 0.733], [2.642, 8.032, 6.611], [0.982, 8.274, 2.103], [7.321, 9.085, 4.382], [2.173, 0.527, 2.315], [0.992, 3.414, 3.638], [5.784, 3.902, 5.177], [1.996, 5.194, 5.353], [3.497, 11.068, 9.449], [8.616, 1.108, 1.782], [8.333, 5.411, 7.958], [8.481, 3.683, 0.609], [2.251, 5.654, 7.873], [7.503, 2.407, 3.838], [5.38, 1.55, 8.789], [1.834, 5.74, 2.404], [8.339, 4.203, 5.623], [5.654, 10.818, 5.465], [9.689, 1.524, 10.698], [3.154, 9.966, 5.357], [11.457, 1.333, 2.171], [8.131, 9.355, 6.827], [4.741, 7.199, 4.425], [5.969, 4.227, 7.762], [4.814, 2.252, 2.022], [10.521, 8.119, 0.155], [4.722, 6.047, 6.443], [3.666, 0.632, 6.771], [2.267, 7.116, 0.105], [0.636, 7.687, 8.306], [4.069, 9.132, 11.126], [9.936, 0.385, 6.398], [3.648, 3.701, 6.722], [7.827, 2.945, 8.927], [3.536, 7.709, 2.208], [6.208, 5.508, 1.119]], "Si": [[2.095, 7.191, 1.718], [8.76, 5.564, 6.4], [7.961, 0.976, 3.228], [9.47, 7.284, 1.119], [11.179, 2.229, 10.739], [3.544, 7.622, 10.697], [6.236, 10.234, 4.056], [5.584, 5.151, 11.132], [4.85, 7.991, 3.032], [11.087, 8.93, 1.513], [2.214, 4.466, 6.768], [9.936, 4.18, 1.184], [7.258, 4.46, 8.699], [5.027, 4.479, 6.486], [7.198, 3.11, 5.254], [2.172, 7.254, 7.988], [4.09, 11.276, 5.467], [0.924, 0.24, 1.183], [7.393, 8.35, 5.835], [3.41, 10.643, 11.017], [11.192, 2.456, 3.249]]}}, "structure_relaxed_by_dft": {"cubic_cell_side_angstrom": 11.356, "positions_angstrom": {"B": [[10.972, 6.66, 5.448], [4.765, 7.192, 5.701], [6.661, 6.483, 1.736], [1.184, 2.631, 8.358], [9.667, 0.824, 5.121], [2.224, 9.493, 6.159]], "Ge": [[5.197, 1.879, 11.143], [6.878, 1.659, 8.182], [8.329, 1.86, 0.281], [11.262, 8.934, 7.354], [3.625, 1.02, 8.314], [8.796, 10.637, 7.407], [1.366, 5.049, 3.845], [3.817, 1.001, 2.36]], "O": [[6.838, 1.93, 6.451], [3.333, 7.224, 8.871], [1.028, 10.037, 6.54], [8.639, 0.339, 4.353], [5.092, 3.623, 10.783], [5.701, 8.131, 6.028], [9.778, 5.683, 1.468], [0.912, 1.3, 11.213], [7.91, 6.789, 5.699], [4.866, 6.365, 10.718], [4.216, 0.366, 11.227], [1.923, 10.456, 0.008], [9.871, 8.19, 2.527], [6.04, 6.99, 2.832], [9.922, 3.371, 2.671], [4.015, 1.064, 4.062], [7.647, 0.119, 8.427], [6.832, 1.281, 10.988], [10.572, 1.711, 4.643], [10.09, 9.824, 8.269], [7.104, 5.242, 10.073], [0.086, 2.7, 9.146], [4.952, 9.36, 3.179], [10.931, 3.616, 0.213], [1.156, 3.249, 7.13], [6.543, 11.285, 2.904], [2.32, 2.01, 8.853], [0.555, 6.5, 4.465], [10.713, 7.871, 6.055], [10.228, 5.553, 5.778], [11.2, 10.367, 1.34], [7.691, 7.192, 1.166], [2.617, 8.236, 6.575], [1.05, 8.086, 1.832], [7.366, 9.067, 4.298], [2.338, 0.251, 2.142], [0.936, 3.391, 3.568], [5.483, 3.916, 5.337], [2.487, 4.662, 5.131], [3.324, 10.785, 8.969], [8.527, 1.14, 1.847], [8.554, 5.313, 7.839], [8.349, 3.588, 0.581], [1.706, 5.809, 7.34], [7.075, 2.368, 3.844], [5.215, 1.609, 8.969], [1.924, 5.579, 2.28], [8.084, 4.125, 5.534], [5.611, 10.805, 5.294], [9.691, 1.432, 10.656], [3.042, 10.215, 5.338], [0.16, 1.255, 2.182], [7.949, 9.236, 6.826], [4.092, 7.204, 4.515], [6.085, 4.429, 7.816], [4.81, 2.147, 1.571], [10.206, 8.019, 0.2], [4.591, 6.152, 6.549], [3.895, 1.012, 6.618], [2.347, 6.83, 11.263], [0.826, 7.982, 8.486], [3.986, 8.958, 10.73], [9.724, 0.405, 6.428], [3.626, 3.913, 7.303], [7.814, 2.938, 8.929], [3.603, 7.556, 1.96], [6.225, 5.294, 1.227]], "Si": [[2.162, 6.99, 1.51], [8.685, 5.46, 6.22], [7.715, 1.014, 3.211], [9.289, 7.219, 1.317], [11.108, 2.258, 10.674], [3.645, 7.382, 10.439], [6.177, 10.097, 3.935], [5.795, 5.081, 11.036], [4.659, 7.768, 3.117], [11.007, 8.795, 1.452], [2.197, 4.406, 6.696], [9.759, 4.102, 1.237], [7.436, 4.516, 8.688], [4.948, 4.607, 6.707], [6.875, 3.08, 5.28], [2.138, 7.282, 7.826], [4.108, 0.058, 5.343], [0.997, 0.178, 1.073], [7.289, 8.281, 5.728], [3.313, 10.452, 10.595], [11.086, 2.36, 3.227]]}}, "run_times": ["melt and quench on the learned potential PET-MAD-S 1.6 (with VASP's single points, to correct its pressure), 6 runs (97 to 102 atoms): 7,859 to 9,323 s each on 4 vCPUs (AMD EPYC).", "r²SCAN+rVV10 relaxation in VASP, 6 runs (97 to 102 atoms): 608 to 1,764 s each on 16 vCPUs (AMD EPYC, Intel Xeon).", "r²SCAN response to a field in VASP, 4 runs (97 to 102 atoms): 900 to 2,322 s each on 16 vCPUs (AMD EPYC, Intel Xeon).", "r²SCAN+rVV10 force constants in VASP, 4 runs (97 to 102 atoms): 886 to 2,723 s each on 16 vCPUs (AMD EPYC, Intel Xeon).", "r²SCAN+rVV10 elastic constants in VASP, 5 runs (97 to 102 atoms): 1,452 to 3,715 s each on 16 vCPUs (AMD EPYC, Intel Xeon).", "HSE06 levels in VASP, 4 runs (97 to 102 atoms): 176 to 258 s each on 16 vCPUs (AMD EPYC).", "r²SCAN optical spectrum in VASP, 4 runs (97 to 102 atoms): 579 to 1,012 s each on 16 vCPUs (AMD EPYC, Intel Xeon).", "r²SCAN response to a field in VASP (again, by damped steps, as the Born charges had missed their sum rule), 2 runs (97 to 100 atoms): 1,639 to 2,908 s each on 16 vCPUs (AMD EPYC, Intel Xeon).", "r²SCAN+rVV10 elastic constants in VASP, with no result: 2,100 s on 16 vCPUs (AMD EPYC)."]}